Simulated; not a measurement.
{"formula": "CaIrF5", "space_group": "C2/c", "property": "band gap under pressure", "method": {"name": "r²SCAN, from cells of slightly less and more volume with the shape and atoms relaxed, at 0 K", "program": "dft", "known_error": "In our tests of r²SCAN on nine mostly stiff crystals without moments, the gap's dE/d ln V was on average 1.0 eV from the measured one and its dE/dP 7 meV per GPa, though a soft crystal's error per GPa can be many times that."}, "notes": ["The slopes leave out spin–orbit coupling, which can change them.", "The remaining notes are on the crystal's structure and ground state.", "In our tests on compounds of Rh, Ir, Pd, Pt or Au with oxygen or a halogen, the gap in r²SCAN was typically 30 to 50% narrower than HSE06's, which may itself be too wide.", "With spin–orbit coupling a gap in r²SCAN is usually too narrow, so it needn't be nearer the real one than the gap without."], "caution": "Some of these results are doubtful; see the notes after them.", "values": {"gap_slope_with_pressure_meV_per_GPa": 35.6, "gap_slope_with_log_volume_eV": -2.85, "least_direct_gap_slope_with_log_volume_eV": -2.85, "hydrostatic_bulk_modulus_GPa": 80.0}, "structure": {"cell": {"a": 9.143, "b": 6.671, "c": 7.604, "beta": 114.36}, "sites": [["Ca", "4e", 0, 0.4636, 0.25], ["Ir", "4a", 0, 0, 0], ["F", "4e", 0, 0.1018, 0.25], ["F", "8f", 0.01, 0.2995, 0.9721], ["F", "8f", 0.2378, 0.0259, 0.6238]], "relaxed_in": "r²SCAN", "starting_structure": "a calculated one from the Alexandria database"}, "ground_state": {"method": "r²SCAN", "program": "dft", "energy_above_hull_meV_per_atom": 57, "band_gap_eV": 1.52, "band_gap_with_spin_orbit_eV": 1.41, "magnetic_order": "none"}, "notes_on_the_results": {"notes": ["With 2% less and more volume (steps of 0.02 in ln V), and the shape and atoms relaxed, the pressure changes by +1.61 and −1.59 GPa, which is a bulk modulus of 80.0 GPa. Each 1% of volume changes a by 0.40%, b by 0.34% and c by 0.35%, and the angles too.", "The r²SCAN gap changes by +58 meV when squeezed and by −56 meV when stretched, so dE/d ln V is −2.85 eV and dE/dP is 35.6 meV per GPa.", "The gap stays direct, so the least direct gap has nearly the same slope.", "Its elastic constants didn't settle whether the structure is mechanically stable, and these results are for it with its symmetry kept."]}, "run_times": {"this_property": ["r²SCAN relaxation in a fixed cell, 9 runs (14 atoms, 192 k-points): from 10 s to 26 s (both of those: 4 steps) on 16 vCPUs, summing to 2.4 min.", "r²SCAN single point with band energies, 3 runs (14 atoms, 48 k-points): from 16 s to 16 s (both of those: bands at 59 k-points) on 4 vCPUs (AMD EPYC), summing to 48 s.", "Together these used 41 vCPU-minutes."]}}